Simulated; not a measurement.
{"material": "amorphous Hf₄₀Si₃₇Al₂₃ oxide", "nominal_atomic_percent": {"Al": 7.97, "Hf": 13.86, "O": 65.34, "Si": 12.82}, "how_its_cells_were_made": "The learned potential PET-MAD-S 1.6 cooled 6 melts of about 101 atoms (starting temperature 4100 to 4500 K) at 91 to 98 K/ps, with its pressure corrected to DFT's, to 45% of their starting temperature, and then to 300 K in a few ps. VASP, in r²SCAN+rVV10 without spin, then relaxed each glass's atoms and volume at 0 K. Springs kept the hot anions from pairing. So fast a quench leaves more disorder than a real glass has, and the composition may really crystallise or unmix.", "cell": "Number 4 of 6. One cell's values scatter about the glass's.", "atoms_in_the_cell": {"Al": 8, "Hf": 14, "O": 66, "Si": 13}, "structure": {"method": "A learned potential's quench, last relaxed in r²SCAN+rVV10 by our DFT code.", "cubic_cell_side_angstrom": 10.834, "positions_angstrom": {"Al": [[3.21, 1.21, 7.82], [2.13, 7.63, 10.83], [5.25, 3.85, 3.46], [2.59, 3.85, 8.83], [2.53, 5.01, 4.28], [10.7, 8.92, 1.21], [4.89, 8.81, 10.47], [7.1, 7.37, 1.5]], "Hf": [[9.58, 6.57, 6.17], [2.74, 10.48, 2.14], [5.96, 10.6, 8.39], [0.01, 5.39, 9.26], [8.62, 10.83, 0.78], [0.8, 2.93, 6.72], [2.43, 4.45, 1.32], [6.83, 6.76, 4.56], [8.54, 3.74, 6.77], [5.79, 9.95, 2.62], [3.78, 7.44, 2.66], [0.89, 2.01, 10.79], [0.05, 3.65, 3.51], [4.98, 1.78, 10.81]], "O": [[9.57, 5.03, 2.55], [6.37, 5.07, 3.81], [8.21, 3.24, 1.59], [2.98, 6.45, 0.99], [9.77, 4.53, 10.71], [3.77, 4.71, 3.0], [4.23, 8.9, 1.25], [3.98, 4.89, 8.99], [3.45, 2.95, 0.47], [2.87, 6.83, 4.52], [1.98, 0.56, 0.55], [2.07, 1.02, 6.43], [1.65, 8.84, 1.24], [1.5, 4.23, 10.27], [8.28, 8.11, 5.83], [1.95, 2.06, 8.88], [9.76, 9.26, 10.54], [10.72, 1.29, 5.51], [9.8, 9.69, 7.86], [0.72, 9.63, 5.79], [1.65, 3.57, 4.86], [3.34, 2.99, 7.19], [5.97, 3.46, 10.01], [4.82, 1.48, 8.65], [7.89, 5.52, 5.8], [5.83, 3.91, 7.31], [8.21, 7.24, 3.04], [9.93, 10.18, 2.07], [5.16, 10.52, 10.3], [6.95, 10.32, 6.71], [1.74, 0.28, 3.78], [10.42, 7.3, 1.68], [3.1, 7.65, 7.11], [7.32, 0.77, 2.71], [6.09, 7.48, 10.76], [10.42, 6.68, 4.38], [8.14, 2.16, 5.64], [4.5, 0.58, 1.93], [1.36, 5.21, 2.94], [7.74, 5.87, 0.86], [10.15, 4.1, 5.55], [9.64, 2.07, 3.45], [3.86, 10.23, 7.74], [0.8, 7.01, 9.95], [6.47, 5.84, 8.74], [1.52, 9.46, 8.28], [7.2, 9.21, 1.38], [9.4, 5.4, 7.86], [5.28, 7.25, 5.71], [3.7, 5.15, 5.96], [8.22, 7.79, 8.98], [6.96, 1.37, 0.41], [0.18, 7.47, 7.21], [3.32, 8.34, 9.67], [3.85, 9.26, 3.52], [4.85, 3.01, 4.96], [5.69, 2.87, 2.1], [5.72, 7.35, 2.69], [6.6, 9.25, 4.33], [0.96, 3.0, 1.76], [5.71, 8.52, 8.65], [8.84, 10.55, 4.85], [1.3, 4.58, 7.8], [9.98, 2.79, 7.78], [9.95, 1.27, 10.81], [7.78, 10.37, 9.45]], "Si": [[9.19, 1.29, 4.77], [7.69, 9.61, 5.47], [3.02, 8.89, 8.15], [4.52, 3.71, 6.33], [5.54, 4.5, 8.89], [0.34, 9.06, 7.26], [8.74, 4.67, 1.09], [1.19, 0.26, 5.28], [3.78, 6.83, 5.91], [7.09, 2.14, 1.85], [8.92, 9.26, 9.15], [9.74, 6.65, 2.94], [6.68, 7.33, 9.23]]}}, "density": {"method": "The volume that VASP's r²SCAN+rVV10 gave after the learned potential's quench.", "known_error": "It was 4% from the measured density (root mean square) in 45 oxide glasses and dense films.", "g_per_cm3": 5.4}, "thermal_conductivity": {"method": "Calculated by the harmonic theory of Allen and Feldman, in r²SCAN+rVV10 without spin, by our plane-wave PAW DFT code. That relaxed the cell's atoms again at its volume, to 0.003 eV/Å, and found its force constants by perturbation theory, at 500 eV and Γ. They were interpolated to 4×4×4 wavevectors, with the long-ranged forces of the Born charges. A mode's diffusivity sums its couplings to the others by the heat flux, and we gave that sum's delta function a Gaussian's standard deviation of 1.3 meV, which is four spacings of the lower half of the modes. The modes have Bose–Einstein statistics, and the structure is frozen at every temperature. Anharmonicity, the long free paths of sound waves, any electrons' heat and a film's interfaces are left out.", "known_error": "It usually reads low, and it failed its check on films. For about 55 bulk oxide glasses at room temperature, it gave a median 0.8 of the measured value, and 0.65 to 1.1 for eight in ten. About a quarter of those were measured as diffusivities, which we multiplied by our own heat capacities. For 19 oxide and nitride films the median was 0.8 too, but that range was 0.5 to 1.6, and it predicted the changes between one laboratory's films no better than assuming none. In–Zn and In–Ga–Zn oxides read 0.45 to 0.75, and no oxide of Hf or Zr could be checked. Other temperatures are nearly unchecked, and the cold values can be much lower still, as Si₃N₄'s was at 100 K.", "cautions": ["Some of these results are doubtful; see the notes after them."], "at_300_k_w_per_m_k": 0.701, "along_x_y_and_z_at_300_k_w_per_m_k": [0.696, 0.759, 0.65], "by_temperature_w_per_m_k": {"100 K": 0.325, "150 K": 0.462, "200 K": 0.566, "250 K": 0.643, "300 K": 0.701, "400 K": 0.779, "500 K": 0.826, "600 K": 0.855}, "notes_on_the_results": {"cautions": ["In this cell, some interpolated modes away from Γ are imaginary, and are left out."]}}, "dielectric_response": {"method": "Perturbation theory in r²SCAN+rVV10 by our DFT code, on a shifted 2×2×2 mesh, with the ions' part from the harmonic modes at Γ. One soft mode can dominate that part in a cell.", "known_error": "These weren't themselves checked against measurements. In 356 oxide cells both constants were a median 2% above those of a method in VASP, whose static constant erred by about 25% against measured oxides. That one was 1.6 to 1.8 times too high for five of nine films with much La or Zr, and only 0.4 to 0.6 of the four highest measured constants, those of Nb₂O₅, SrTa₂O₆, LaLuO₃ and a bismuth borate.", "electronic_dielectric_constant": 3.16, "static_dielectric_constant": 10.7, "mean_born_charges_e": {"Al": 2.84, "Hf": 4.59, "O": -1.99, "Si": 3.43}}, "run_times": ["r²SCAN+rVV10 relaxation, perturbation theory with a field and Allen–Feldman sums in our DFT code (101 atoms): 566 s on 16 vCPUs (AMD EPYC)."]}